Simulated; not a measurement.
{"formula": "Zr3GeO8", "space_group": "I-42m", "property": "band gap's change with temperature", "method": {"name": "the non-adiabatic theory of Allen, Heine and Cardona, with r²SCAN's electrons and harmonic phonons from displaced atoms in a supercell, and a learned potential's thermal expansion", "program": "VASP 6.6.1, with our DFT code for the Born charges, the electronic permittivity and the expansion's effect on the gap; UPET 0.3.1 for the learned potentials; phonopy 4.13.0 to test the phonons; and our own scripts for the force constants, the longest polar waves, Fröhlich's estimate and the expansion", "known_error": "In our tests on tetrahedral group IV, III–V and II–VI semiconductors, 12 slopes near 300 K were typically 12% off measurement, mostly too gentle, and 15 zero-point shifts 40% off (most against the values in Miglio et al., arXiv:2011.12765), mostly too large in size, but other crystals may err far more: in LiH the method missed nearly all of the gap's measured fall from 0 to 300 K."}, "notes": ["Each shift, and each change of the cell, is from the static crystal, whose atoms are at rest. A band edge's shift is positive upward in energy. The edges' wave vectors are the ground state's, and a real or warm crystal may order its valleys otherwise. Excitons, spin–orbit coupling and the phonons' anharmonicity are left out.", "The thermal expansion is by the quasi-harmonic approximation to first order, in the learned potential PET-OMAD, on a structure that the potential relaxed and DFT didn't. Its strains are put on the cell that is given, and DFT gives their effect on the gap.", "Such potentials' expansions are typically 10 to 20% off measurement, and sometimes far more, and they often err on which axis expands more.", "The phonons were calculated in one supercell, of 96 atoms and with one wave vector for its electrons, and interpolated to a mesh of 16×16×16, with a correction for longer polar waves.", "A broadening of the levels by 20 meV leaves the polar phonons' part of the slope unsure by about 20%, and usually too steep.", "The interpolation has the atoms' dipoles but not their quadrupoles, which overstates the piezoelectric coupling to sound, and can steepen the gap's fall by a few hundredths of a meV/K.", "Fröhlich's binding, αħω, is what the field of the polar phonons alone would give a carrier at its band edge, and is only for comparison. Its mass is the square of the mean of √m over directions and over the edge's bands, a polar phonon's energy from the edge.", "A band edge's k is in the reciprocal vectors of the cell that is given.", "The gap at 300 K is the ground state's gap plus the shift, so it has that gap's error.", "The remaining notes are on the crystal's structure and ground state.", "The gap in r²SCAN is typically 20 to 30% too narrow, by our tests."], "values": {"slope_at_300_K_meV_per_K": -0.75, "zero_point_shift_meV": -524, "shift_at_300_K_meV": -640, "change_from_0_to_300_K_meV": -116, "band_gap_at_300_K_in_r²SCAN_eV": 3.96, "by_vibrations_at_a_fixed_lattice": {"slope_at_300_K_meV_per_K": -0.73, "zero_point_shift_meV": -512, "shift_at_300_K_meV": -624}, "by_thermal_expansion": {"slope_at_300_K_meV_per_K": -0.02, "zero_point_shift_meV": -13, "shift_at_300_K_meV": -16}, "valence_edge_at_a_fixed_lattice": {"at": "the zone-boundary point k = (0, 0, 1)", "slope_at_300_K_meV_per_K": 0.38, "zero_point_shift_meV": 266, "shift_at_300_K_meV": 325}, "conduction_edge_at_a_fixed_lattice": {"at": "the zone-boundary point k = (0.5, 0.5, 0)", "slope_at_300_K_meV_per_K": -0.35, "zero_point_shift_meV": -246, "shift_at_300_K_meV": -299}, "frohlich_coupling": {"hole": 3.5, "electron": 2.8}, "frohlich_binding_meV": {"hole": 255, "electron": 206}, "frohlich_mass_m_e": {"hole": 2.3, "electron": 1.5}, "mean_electronic_permittivity": 4.8, "mean_static_permittivity": 22.8, "mean_polar_phonon_meV": 73, "mean_phonon_meV": 49, "rms_displacement_along_one_axis_pm": {"O": {"0 K": 5.4, "300 K": 7.6}, "Ge": {"0 K": 3.3, "300 K": 5.8}, "Zr": {"0 K": 3.2, "300 K": 6.0}}, "volume_change_in_a_learned_potential_percent": {"0 K": 0.67, "300 K": 1.05}, "axes_change_at_300_K_in_a_learned_potential_percent": {"a": 0.28, "c": 0.48}}, "structure": {"cell": {"a": 5.015, "c": 10.493}, "sites": [["Zr", "2a", 0, 0, 0], ["Zr", "4d", 0, 0.5, 0.25], ["Ge", "2b", 0, 0, 0.5], ["O", "8i", 0.1961, 0.1961, 0.1598], ["O", "8i", 0.2132, 0.2132, 0.4113]], "relaxed_in": "r²SCAN", "starting_structure": "a measured one from the Crystallography Open Database"}, "ground_state": {"method": "r²SCAN", "program": "our DFT code", "energy_above_hull_meV_per_atom": 2, "band_gap_eV": 4.6, "magnetic_order": "none"}, "notes_on_the_results": {"notes": ["A second learned potential, PET-MAD, gives its own expansion, likewise of a structure that it relaxed, which moves the gap by −14 meV at 0 K and −18 meV at 300 K, with a slope of −0.030 meV/K.", "Halving that mesh moves the shifts at 0 and 300 K by 4 and 2 meV, and the slope by 0.01 meV/K.", "In VASP's runs for the vibrations, the gap between the wave vectors of the ground state's edges is 4.59 eV before any shift."]}, "run_times": {"this_property": ["Our DFT code, r²SCAN single point, 8 runs (12 atoms): from 7 s (75 k-points) to 19 s (288 k-points) on 4 vCPUs (AMD EPYC), summing to 99 s.", "Our DFT code, r²SCAN DFPT permittivity and Born charges with their ground state (12 atoms, 75 k-points, 144-point k-mesh for the field's response in a reduced basis): 5.8 min on 4 vCPUs (AMD EPYC).", "The learned potential PET-OMAD, relaxation, and quasi-harmonic phonons in supercells (12-atom unit cell): 98 s on 4 vCPUs (AMD EPYC).", "Our DFT code, r²SCAN single point with band energies, 10 runs (12 atoms, 75 k-points): from 4 s (bands at 1 k-point) to 15 s (bands at 22 k-points) on 4 vCPUs (AMD EPYC), summing to 91 s.", "The learned potential PET-MAD, relaxation, and quasi-harmonic phonons in supercells (12-atom unit cell): 2.7 min on 4 vCPUs (AMD EPYC)."]}}